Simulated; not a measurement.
{"formula": "Co2AsTe", "space_group": "P-6m2", "property": "Bader charges", "method": {"name": "r²SCAN, with Bader's analysis of the density", "program": "our DFT code", "known_error": "In our tests on over 100 crystals, our DFT code's and VASP's mean charges of an element differed by 0.01 e in the median, and by about 0.3 e at most, in perchlorates, where our DFT code's match a calculation with all the electrons."}, "notes": ["A Bader charge is not an oxidation state: in a salt it's usually smaller, and in an alloy it also counts how the atoms share the space.", "Our own script averages the atoms' charges, and gives any maximum of the density on a bond between two like atoms of a non-metal or metalloid to those atoms.", "Electrons between the atoms, as in an electride, count as an atom's unless the density has a maximum there.", "The values leave out spin–orbit coupling.", "The remaining notes are on the crystal's structure and ground state.", "r²SCAN can give a metal moments that are too large, or that the real one lacks, and can choose the wrong order.", "r²SCAN puts the magnetic metals Cr, Fe and Co too low in energy beside many of their compounds, so this crystal's energy above the hull may be too high."], "structure": {"cell": {"a": 3.876, "c": 5.086}, "sites": [["Co", "2g", 0, 0, 0.2318], ["As", "1c", "1/3", "2/3", 0], ["Te", "1f", "2/3", "1/3", 0.5]], "relaxed_in": "r²SCAN", "starting_structure": "a calculated one from the Alexandria database"}, "values": {"mean_charges_e": {"Co": 0.28, "As": -0.31, "Te": -0.24}, "mean_basin_volumes_Å3": {"Co": 11.6, "As": 19.2, "Te": 23.7}}, "ground_state": {"method": "r²SCAN", "program": "our DFT code", "energy_above_hull_meV_per_atom": 127, "magnetic_order": "ferromagnetic"}, "run_times": {"this_property": ["Our DFT code, r²SCAN single point with Bader charges (4 atoms, 3,900 k-points, spin-polarised): 2.3 min on 4 vCPUs (Intel Xeon)."]}}